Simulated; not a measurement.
{"formula": "Ba3GeS5", "space_group": "Pnma", "property": "relaxed structure and ground state", "method": {"name": "PBEsol", "program": "dft", "in_general": "The crystal is relaxed with density functional theory in a plane-wave PAW code, using PBEsol, a GGA functional, with spin. DFT starts from a learned potential's guess (PET-MAD or PET-OMat) where that lies near the starting structure, and from the starting structure too where the guess goes far. A few collinear magnetic orders are tried wherever a moment survives, and the relaxation keeps the starting symmetry unless such an order lowers it. All this is at 0 K, for perfectly ordered crystals, without zero-point energy, spin–orbit coupling, a Hubbard U or long-range dispersion forces."}, "structure": {"cell": {"a": 11.858, "b": 9.5, "c": 8.517}, "sites": [["Ba", "4c", 0.0192, 0.25, 0.1127], ["Ba", "8d", 0.1824, 0.0177, 0.5759], ["Ge", "4c", 0.4006, 0.25, 0.8054], ["S", "4c", 0.2159, 0.25, 0.848], ["S", "4c", 0.2642, 0.25, 0.3172], ["S", "4c", 0.5011, 0.25, 0.0218], ["S", "8d", 0.0548, 0.5578, 0.1782]], "relaxed_in": "PBEsol", "starting_structure": "a measured one from the Crystallography Open Database", "before_relaxation": {"space_group": "Pnma", "cell": {"a": 12.053, "b": 9.55, "c": 8.598}, "sites": [["Ba", "4c", 0.0215, 0.25, 0.1114], ["Ba", "8d", 0.1808, 0.0182, 0.5771], ["Ge", "4c", 0.4008, 0.25, 0.805], ["S", "4c", 0.2196, 0.25, 0.851], ["S", "4c", 0.2664, 0.25, 0.3186], ["S", "4c", 0.4972, 0.25, 0.0214], ["S", "8d", 0.0571, 0.5592, 0.1806]]}}, "values": {"volume_Å3_per_atom": 26.65, "density_g_per_cm3": 4.46, "formation_energy_eV_per_atom": -1.66, "band_gap_eV": 2.03, "least_direct_gap_eV": 2.12, "magnetic_order": "none"}, "measured": ["Measured at an unlisted temperature: a = 12.053 Å, b = 9.550 Å and c = 8.598 Å (Pan et al., Journal of Solid State Chemistry, 2014; COD 1562237). The relaxed volume is 3.0% smaller. In the measured cell, the relaxed fractional coordinates put every atom within 0.06 Å of its measured place."], "notes_on_the_results": {"notes": ["Relaxed Ba₃GeS₅: space group Pnma, 36 atoms in the primitive cell, 26.65 Å³ per atom, 4.46 g/cm³", "Neighbours: Ba1 has 8 S at 3.01 to 3.39 Å [BaS₈ triangular dodecahedron]. Ba2 has 9 S at 3.19 to 3.78 Å and 1 Ge at 3.57 Å. Ge has 4 S (2 at 2.19, 1 at 2.20 and 1 at 2.22 Å) [GeS₄ tetrahedron, angles 107 to 113°]. S1, S3 and S4 have 1 Ge at 2.19 to 2.22 Å and 5 Ba at 3.01 to 3.78 Å. S2 has 6 Ba at 3.08 to 3.39 Å.", "Formation energy: −1.660 eV per atom, from bcc Ba (space group Im-3m), Ge (space group Fd-3m) and orthorhombic S₈ (space group Fddd).", "Magnetism: no moments survive from a start with parallel spins.", "Band gap (PBEsol): 2.03 eV, indirect, from Γ to a point near k = (0, 0, 0.42). The least direct gap is 2.12 eV, at Γ. Here k is in the reciprocal axes of the conventional cell."]}, "run_times": {"this_calculation": ["The learned potential PET-MAD, first guess at the structure, which DFT may not use (36 atoms): 13 s on 4 vCPUs (AMD EPYC).", "PBEsol single point (36 atoms, 12 k-points, spin-polarised): 37 s on 4 vCPUs (AMD EPYC).", "PBEsol single point (36 atoms, 54 k-points): 12 s on 16 vCPUs (AMD EPYC).", "PBEsol relaxation (36 atoms, 12 k-points, 7 steps): 11 s on 16 vCPUs (AMD EPYC).", "PBEsol single point with band energies (36 atoms, 12 k-points, bands at 48 k-points): 23 s on 16 vCPUs (AMD EPYC).", "PBEsol single point with band energies, 2 runs (36 atoms, 12 k-points): 25 s (bands at 7 k-points) and 27 s (bands at 8 k-points) on 4 vCPUs (AMD EPYC).", "Together these used 19 vCPU-minutes."]}}